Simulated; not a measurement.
{"formula": "LiMgPd2Al2", "space_group": "P-3m1", "property": "relaxed structure and formation energy", "method": {"name": "r²SCAN", "program": "dft", "known_error": "On alloys and other crystals with few anions or none in our tests, it missed measured formation enthalpies by 0.05 eV per atom and volumes by 1.5% on average. Its competing phases and elements may have used any of our builds. Put on one zero, their energies agreed within 0.13 meV per atom in nine of ten, but about one magnetic run in fifty ended in another state."}, "notes": ["A learned potential took the relaxation's first steps, and DFT finished it. No distortion of lower symmetry was looked for, except any that an order of spins or orbitals brings, so the crystal may be unstable against one.", "The hull is built from a list of measured and predicted phases of these elements, in the same method. Most of those were relaxed by a learned potential and then loosely by DFT, which in a few left the potential's cell as it was.", "In our tests the cohesive energies of 22 transition metals missed by 0.4 eV per atom on average, and a compound carries its elements' errors in proportion.", "The states at the Fermi level are averaged over about 0.1 eV.", "Our list of phases has no other structure of this formula, so none was compared."], "structure": {"cell": {"a": 4.372, "c": 5.298}, "sites": [["Li", "1a", 0, 0, 0], ["Mg", "1b", 0, 0, 0.5], ["Pd", "2d", "1/3", "2/3", 0.318], ["Al", "2d", "1/3", "2/3", 0.8306]], "relaxed_in": "r²SCAN", "before_relaxation": {"source": "a calculated one from the Alexandria database", "space_group": "P-3m1", "cell": {"a": 4.413, "c": 5.333}, "sites": [["Li", "1a", 0, 0, 0], ["Mg", "1b", 0, 0, 0.5], ["Pd", "2d", "1/3", "2/3", 0.3119], ["Al", "2d", "1/3", "2/3", 0.8272]]}}, "values": {"formation_energy_eV_per_atom": -0.705, "energy_above_hull_meV_per_atom": 0, "cohesive_energy_eV_per_atom": 3.82, "band_gap_eV": 0.0, "states_at_fermi_level_per_eV_per_atom": 0.24, "unenhanced_sommerfeld_coefficient_mJ_per_K2_per_mol_of_atoms": 0.57, "density_g_per_cm3": 5.64, "volume_Å3_per_atom": 14.62, "magnetic_order": "none", "dimensions_of_bonding": 3, "is_polar": false, "nearest_neighbours_Å": {"Pd–Al": 2.58, "Li–Mg": 2.65}, "neighbours": {"Li": "2 Mg at 2.65 Å, 6 Al at 2.68 Å and 6 Pd at 3.03 Å", "Mg": "2 Li at 2.65 Å, 6 Pd at 2.70 Å and 6 Al at 3.07 Å", "Pd": "5 Al (1 at 2.58, 3 at 2.64 and 1 at 2.72 Å), 3 Mg at 2.70 Å and 3 Li at 3.03 Å", "Al": "5 Pd (1 at 2.58, 3 at 2.64 and 1 at 2.72 Å), 3 Li at 2.68 Å and 3 Mg at 3.07 Å"}, "shortest_distances_of_other_pairs_Å": {"Al–Al": 3.1, "Pd–Pd": 3.18}, "lowest_mixture_of_other_formulas": [{"formula": "LiPdAl", "space_group": "P-3m1", "share_of_atoms": 0.333, "formation_energy_eV_per_atom": -0.688, "structure_is_by_analogy": true}, {"formula": "Mg3Pd2Al", "space_group": "Fd-3m", "share_of_atoms": 0.333, "formation_energy_eV_per_atom": -0.647, "structure_is_by_analogy": true}, {"formula": "LiPdAl2", "space_group": "Fm-3m", "share_of_atoms": 0.222, "formation_energy_eV_per_atom": -0.653, "structure_is_from": "the Materials Project"}, {"formula": "PdAl", "space_group": "P2_13", "share_of_atoms": 0.111, "formation_energy_eV_per_atom": -0.926, "structure_is_from": "the Materials Project"}], "energy_above_that_mixture_meV_per_atom": -12}, "notes_on_the_results": {"notes": ["The formation energy is relative to bcc Li, hcp Mg, fcc Pd (ferromagnetic in r²SCAN, unlike the real metal; the moments lower that metal by about 10 meV per Pd atom) and fcc Al.", "The relaxed crystal is itself among the listed phases, one from Alexandria.", "No lower state came from starting with parallel spins."]}, "run_times": {"relaxation_and_ground_state": ["The learned potential PET-MAD, first guess at the structure, which DFT may not use (6 atoms): 14 s on 4 vCPUs (Intel Xeon).", "r²SCAN single point, 5 runs (6 atoms): from 4 s (448 k-points, light settings) to 12 s (135 k-points, spin-polarised) on 4 vCPUs, summing to 39 s.", "r²SCAN relaxation, 2 runs (6 atoms, 5 steps): 5 s (525 k-points) and 10 s (1,152 k-points) on 4 vCPUs.", "r²SCAN single point with band energies (6 atoms, 486 k-points, bands at 250 k-points): 7 s on 4 vCPUs (AMD EPYC 9R45).", "Together these used 5.0 vCPU-minutes."]}}